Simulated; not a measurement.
{"title": "The residual resistivity of IrSi (MnP type) with Si on sites of Ir, 12.0 for each 100 of all its sites, which is 24% of its Ir sites", "composition, at.%": {"Si": 62.0, "Ir": 38.0}, "the perfect crystal": "IrSi (MnP type), Pnma (62)", "series": ["The residual resistivity of IrSi (MnP type) with Si on sites of Ir", "The residual resistivity of IrSi (MnP type) with defects, about 12 for each 100 of all the crystal's sites", "The residual resistivity of silicides with Si on sites of the other element, about 12 for each 100 of all the crystal's sites"], "method": "The Kubo–Greenwood formula, summed by our own script on the levels and velocities of plane-wave PAW DFT in VASP 6.6.1, in r²SCAN, PBEsol and LDA, all on structures that PBEsol relaxed at 400 eV on 2×2×2 k-points. Each method has one self-consistent run on each cell, on 8 other inequivalent k-points, at 400 eV, with a Gaussian smearing of 0.1 eV and the PBE PAW datasets Si and Ir. The runs have no spin, and no moments were tried. A periodic cell conducts perfectly by itself, so each one's conductivity, as a mean over directions, was summed with an added scattering rate η of 0.1 to 0.5 eV (a Lorentzian's half width), and fitted to 1/(ρ + aη) + cη. The result is the cells' mean ρ, and the extrapolation is our own. The atoms are at rest, so it leaves out phonons, as well as grain boundaries, surfaces, spin–orbit coupling and localisation beyond the cell.", "structures found by": "Three supercells of different shapes each had 100 Si and 100 Ir sites. In each, 24 random Ir atoms were replaced by Si. Each cell was shaken and relaxed on the learned potential PET-MAD, and PBEsol then relaxed its atoms and its cell. The disorder is frozen in, and wasn't annealed. We didn't calculate whether the crystal would hold so much, or would hold it in this form, so a real film may instead have other defects, clusters or a second phase.", "our tests": "We compared about 680 of our results with about 3 defects for each 100 sites, in PBEsol, with the dilute limit by another method and program, which they needn't match exactly. In hosts with ample carriers, about 530 defects with no spin gave a median of 0.99 times that limit, with four fifths between 0.78 and 1.22 times, and all between 0.3 and 2.5. Another 70 weak scatterers, whose limit is under 5 µΩ·cm, gave 0.8 to 2.3 times, and 34 that were run with spin 0.2 to 1.9. In semimetals and other hosts with few carriers, 46 gave 0.1 to 3.3 times. That leaves out the cases that we call unresolved and ten whose guests lay in another place, and no larger amount was compared. The functionals share these errors, so their spread is no bound on them.", "lab check": "This method narrowly passed its lab check on crystals. r²SCAN (or PBEsol, for three with moments) was off by a factor of 1.32 on average, where our limit for passing is 1.35, against the measured residual resistivities of 21 crystals with 2 to 26% of vacancies or solutes. It gave 0.6 to 1.3 times the measured value, but 3.5 times for one nitride whose perfect crystal is unstable. It put in the right order all ten pairs that differ only in amount, and whose measured values differ by over 20%. None had interstitials or exchanged atoms, and none was of NiAl, TiN, Ru, Mo, Rh or Ir.", "doubts": ["Some of these results are doubtful; see the notes after them."], "results": {"r²SCAN": {"the residual resistivity, in µΩ·cm": 427, "the same from each cell alone, µΩ·cm": [467, 398, 417], "the same from η of 0.2 to 0.6 eV, µΩ·cm": 414, "the same for the perfect crystal, which should give zero, µΩ·cm": 1.8, "states at the Fermi level, per eV and atom": 0.2, "the perfect crystal's states there": 0.33}, "PBEsol": {"the residual resistivity, in µΩ·cm": 398, "the same from each cell alone, µΩ·cm": [427, 374, 393], "the same from η of 0.2 to 0.6 eV, µΩ·cm": 385, "the same for the perfect crystal, which should give zero, µΩ·cm": 2.3, "states at the Fermi level, per eV and atom": 0.22, "the perfect crystal's states there": 0.36}, "LDA": {"the residual resistivity, in µΩ·cm": 393, "the same from each cell alone, µΩ·cm": [420, 370, 388], "the same from η of 0.2 to 0.6 eV, µΩ·cm": 381, "the same for the perfect crystal, which should give zero, µΩ·cm": 2.3, "states at the Fermi level, per eV and atom": 0.22, "the perfect crystal's states there": 0.36}}, "the methods' range, as % of their mean": 8, "the resistivity over the number of defects for each 100 of all the sites, µΩ·cm": {"r²SCAN": 36, "PBEsol": 33, "LDA": 33}, "each element's rough share of the states at the Fermi level within the atoms' spheres, in r²SCAN, %": {"Si": 27, "Ir": 73}, "the relaxed cells, in PBEsol": {"density, g/cm³": 10.3, "the perfect crystal's density, g/cm³": 13.0, "swelling over the perfect crystal with as many sites, % by volume (unsure by 0.5 points or more)": 3.4, "the largest principal strain of any cell against the perfect crystal, at equal volumes, % (unsure by up to 2 points)": 12.0, "rms move of the atoms from their sites, Å": 0.3, "shortest and typical distance from an atom of the first element to the nearest of the second, Å": {"Ir–Ir": [2.7, 2.84], "Ir–Si": [2.29, 2.37], "Si–Si": [2.28, 2.49]}}, "the first cell": {"vectors, Å": [[-5.241, -3.598, 11.958], [-5.308, 14.708, 0.057], [-10.537, -7.339, -6.044]], "atoms, Å": [["Si", -9.28, -2.69, -2.66], ["Si", -11.58, -4.44, 8.45], ["Si", -6.97, -2.59, -0.55], ["Si", -14.11, -4.41, 6.79], ["Si", -10.42, -6.37, 6.69], ["Si", -10.58, -1.13, -1.28], ["Si", -7.87, -0.4, -1.65], ["Si", -10.09, 0.89, -2.47], ["Si", -11.31, -0.84, 8.61], ["Si", -6.88, 1.28, -0.36], ["Si", -14.18, -0.82, 6.6], ["Si", -10.41, -2.73, 7.33], ["Si", -8.33, 2.71, -2.0], ["Si", -14.6, 0.93, 3.83], ["Si", -11.56, 2.84, 2.44], ["Si", -12.15, 1.04, 5.65], ["Si", -14.05, 3.03, 0.71], ["Si", -9.79, 4.73, -2.47], ["Si", -11.47, 2.87, 8.55], ["Si", -6.95, 4.47, -0.61], ["Si", -14.07, 2.75, 6.59], ["Si", -14.96, 4.56, 3.56], ["Si", -11.24, 6.52, 2.42], ["Si", -12.16, 4.6, 5.56], ["Si", -14.25, 6.45, 0.47], ["Si", -13.17, 6.43, 4.11], ["Si", -9.68, 8.26, -2.48], ["Si", -11.64, 6.6, 8.19], ["Si", -7.09, 8.22, -0.62], ["Si", -14.13, 6.31, 6.62], ["Si", -9.72, -6.36, 3.45], ["Si", -11.5, 10.13, 2.51], ["Si", -12.18, 8.4, 5.4], ["Si", -8.87, -4.75, 0.72], ["Si", -4.29, -2.77, -2.3], ["Si", -11.6, 10.16, 8.4], ["Si", -7.11, 12.18, -0.54], ["Si", -8.78, -4.53, 6.31], ["Si", -9.61, -2.82, 3.31], ["Si", -5.9, -1.07, 2.17], ["Si", -7.24, -2.66, 5.18], ["Si", -8.8, -0.74, 0.59], ["Si", -10.47, -1.05, 4.56], ["Si", -7.82, -0.92, 3.51], ["Si", -9.48, -2.53, 9.64], ["Si", -6.14, -0.92, 8.43], ["Si", -7.03, -2.6, 11.24], ["Si", -8.94, -0.64, 6.32], ["Si", -5.46, -2.71, 6.9], ["Si", -9.82, 0.88, 3.36], ["Si", -6.09, 2.69, 2.46], ["Si", -6.9, 0.54, 5.47], ["Si", -8.91, 2.81, 0.44], ["Si", -7.87, 2.33, 4.23], ["Si", -9.75, 1.14, 9.76], ["Si", -6.03, 2.97, 8.65], ["Si", -6.81, 0.98, 11.56], ["Si", -8.96, 2.92, 6.76], ["Si", -5.57, 1.08, 7.29], ["Si", -7.91, 1.13, 8.2], ["Si", -9.71, 4.54, 3.5], ["Si", -6.31, 6.49, 2.8], ["Si", -6.95, 4.61, 5.65], ["Si", -8.84, 6.6, 0.51], ["Si", -7.98, 4.72, 1.78], ["Si", -8.05, 6.23, 4.39], ["Si", -9.55, 4.62, 9.56], ["Si", -16.78, -0.95, 2.62], ["Si", -17.58, -2.69, 5.41], ["Si", -8.87, 6.53, 6.76], ["Si", -10.55, 6.92, 10.8], ["Si", -9.57, 8.5, 3.5], ["Si", -6.35, 10.26, 2.25], ["Si", -7.0, 8.17, 5.48], ["Si", -8.77, 10.13, 0.42], ["Si", -5.31, 7.92, 1.17], ["Si", -9.6, 8.53, 9.35], ["Si", -16.63, 2.71, 2.56], ["Si", -17.49, 0.98, 5.46], ["Si", -8.74, 10.06, 6.45], ["Si", -15.73, 0.58, 1.11], ["Si", -4.24, -2.83, 3.31], ["Si", -6.32, 13.68, 2.53], ["Si", -17.75, 4.79, -0.65], ["Si", -3.56, -0.84, 0.41], ["Si", -4.34, -2.87, 9.21], ["Si", -16.68, 6.41, 2.56], ["Si", -17.51, 4.52, 5.5], ["Si", -3.71, -0.93, 6.35], ["Si", -18.4, 4.57, 1.67], ["Si", -13.08, -8.43, 4.18], ["Si", -4.43, 0.94, 3.52], ["Si", -11.44, -4.46, -3.5], ["Si", -12.05, -6.37, -0.83], ["Si", -3.42, 2.77, 0.56], ["Si", -10.46, -6.52, -5.21], ["Si", -14.53, -6.34, 3.68], ["Si", -11.32, -4.39, 2.29], ["Si", -12.26, -6.42, 5.12], ["Si", -14.17, -4.49, 0.4], ["Si", -13.35, -6.42, 1.57], ["Si", -13.1, -4.12, 4.11], ["Si", -4.4, 4.66, 3.6], ["Si", -11.63, -0.98, -3.78], ["Si", -12.3, -2.93, -0.56], ["Si", -3.49, 6.29, 0.56], ["Si", -14.89, -2.49, 3.49], ["Si", -11.65, -0.84, 2.23], ["Si", -12.22, -2.64, 5.84], ["Si", -13.9, -1.04, 0.48], ["Si", -14.61, 0.84, -2.16], ["Si", -11.66, 2.84, -3.49], ["Si", -12.4, 1.04, -0.54], ["Si", -14.06, 2.89, -5.44], ["Si", -15.9, 3.17, -1.0], ["Si", -14.9, 4.78, -2.62], ["Si", -11.51, 6.46, -3.44], ["Si", -12.28, 4.71, -0.45], ["Si", -19.35, 2.72, 6.31], ["Si", -9.54, -6.5, -2.35], ["Si", -11.75, 9.93, -3.51], ["Si", -12.3, 8.22, -0.33], ["Si", -14.0, -8.21, 6.56], ["Si", -7.87, -4.48, -1.57], ["Ir", -12.74, -6.33, 7.45], ["Ir", -10.68, 2.79, -1.19], ["Ir", -13.34, -2.55, 8.12], ["Ir", -10.66, 1.04, 1.15], ["Ir", -15.77, 2.74, 4.8], ["Ir", -13.42, 0.99, 1.8], ["Ir", -13.06, 2.86, 4.24], ["Ir", -10.33, 1.06, 7.4], ["Ir", -10.59, 6.53, -1.12], ["Ir", -13.1, 0.81, 7.96], ["Ir", -7.93, 6.28, -1.75], ["Ir", -10.51, 4.57, 1.19], ["Ir", -15.66, 6.51, 4.82], ["Ir", -13.2, 4.94, 1.98], ["Ir", -10.5, 4.75, 7.24], ["Ir", -10.64, 10.05, -1.29], ["Ir", -13.16, 4.57, 7.88], ["Ir", -12.92, 6.59, 10.16], ["Ir", -10.48, 8.41, 1.22], ["Ir", -10.7, -4.58, 4.69], ["Ir", -13.25, 7.99, 1.98], ["Ir", -7.96, -4.62, 4.03], ["Ir", -10.55, 8.43, 7.1], ["Ir", -5.41, -0.9, -1.27], ["Ir", -13.47, 8.31, 7.75], ["Ir", -7.97, -4.41, 9.98], ["Ir", -5.2, -2.97, 1.01], ["Ir", -7.86, -2.74, 1.69], ["Ir", -5.2, 2.85, -1.0], ["Ir", -7.97, -2.59, 7.5], ["Ir", -7.78, -0.59, 10.12], ["Ir", -5.1, 0.89, 1.19], ["Ir", -10.25, 2.68, 4.84], ["Ir", -7.91, 1.14, 1.92], ["Ir", -5.27, 6.65, -0.98], ["Ir", -7.79, 2.7, 10.26], ["Ir", -5.55, 4.7, 1.36], ["Ir", -10.43, 6.55, 4.72], ["Ir", -15.7, -2.67, 1.18], ["Ir", -7.83, 4.61, 7.93], ["Ir", -8.09, 6.45, 10.26], ["Ir", -10.54, 10.4, 4.89], ["Ir", -7.69, 8.39, 1.76], ["Ir", -7.67, 10.09, 4.2], ["Ir", -10.62, 10.33, 10.8], ["Ir", -7.67, 8.35, 7.82], ["Ir", -18.46, 2.79, 4.07], ["Ir", -5.27, 11.93, 1.06], ["Ir", -5.44, -1.15, 4.57], ["Ir", -7.9, 12.04, 1.75], ["Ir", -2.76, -0.73, 4.12], ["Ir", -15.98, 4.54, 1.19], ["Ir", -15.52, -8.36, 4.58], ["Ir", -5.49, 2.87, 4.8], ["Ir", -2.25, 0.96, 1.71], ["Ir", -13.24, -4.66, -1.87], ["Ir", -10.81, -6.4, 1.17], ["Ir", -15.47, -4.45, 4.8], ["Ir", -10.38, -2.82, -4.89], ["Ir", -5.22, 6.55, 5.0], ["Ir", -13.21, -2.79, -4.13], ["Ir", -12.98, -0.98, -1.82], ["Ir", -10.48, -2.5, 0.92], ["Ir", -15.81, -0.8, 4.85], ["Ir", -13.06, -2.84, 1.89], ["Ir", -12.9, -0.9, 4.31], ["Ir", -15.99, -2.65, 7.17], ["Ir", -13.54, 0.94, -4.2], ["Ir", -13.52, 2.89, -1.7], ["Ir", -15.77, 1.03, 7.2], ["Ir", -15.96, 6.36, -1.19], ["Ir", -13.18, 4.71, -4.18], ["Ir", -13.26, 6.5, -1.77], ["Ir", -15.88, 4.64, 7.17], ["Ir", -10.34, -4.56, -1.29], ["Ir", -13.48, 8.11, -4.21]]}, "notes_on_the_results": {"doubts": ["Above about 300 µΩ·cm, localisation and the functionals' too small gaps matter, so the true value may be far higher.", "In our other runs, in r²SCAN and PBEsol, this crystal distorted throughout a point defect's cell, so part of the value may come from the host's own distortion.", "A cell changed its shape by 12%, which a film's surroundings might not allow. So it may no longer have the named structure."]}, "run_times": ["relaxations with the learned potential PET-MAD, and not DFT, 4 runs (200 atoms): 49 to 138 s each on 4 vCPUs (AMD EPYC, Intel Xeon).", "PBEsol relaxation, in VASP, 7 runs (200 atoms): 1,258 to 4,101 s each on 32 vCPUs (AMD EPYC, Intel Xeon).", "r²SCAN single point with optical matrix elements, in VASP, 6 runs (200 atoms): 1,287 to 2,679 s each on 32 vCPUs (AMD EPYC, Intel Xeon).", "PBEsol single point with optical matrix elements, in VASP, 6 runs (200 atoms): 1,130 to 2,151 s each on 32 vCPUs (AMD EPYC, Intel Xeon).", "LDA single point with optical matrix elements, in VASP, 6 runs (200 atoms): 1,239 to 1,895 s each on 32 vCPUs (AMD EPYC, Intel Xeon)."]}